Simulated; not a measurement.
{"formula": "BiPdTe", "space_group": "P2_13", "property": "orbital make-up of the electronic states", "method": {"name": "r²SCAN+rVV10, with Löwdin's projections of the states", "program": "our DFT code", "known_error": "In our tests on 61 crystals, our DFT code and VASP agreed within 0.05 eV on a centre and 1 point on a share nine times in ten, but another choice of orbitals often changes a share by 10 to 60% of itself, and typically moves a centre by 0.1 eV, or by 0.3 for an early metal's d and 0.7 for a metal's p."}, "notes": ["Our DFT code projects the states on free atoms' orbitals, made orthogonal by Löwdin's method, and our own script averages over energy, so counts and shares are approximate.", "A shell's centre is the mean energy of the middle 80% of its filled states, over all its element's atoms, and its marks are the means around their 10% and 90% points. Its count includes its share of the bonds, so a formally empty shell has one too.", "Energies are from the Fermi level, and states are counted down to −12 eV, or −17 for Bi 6s, Bi 6p, Te 5s and Te 5p. A shell may have gaps between its marks, so its centre is a mean and needn't be a level. Weight in a distant band can pull a mark far out, and the centre too.", "Densities of states are of both spins, and are converged to about 5%, except beside narrow peaks and in dips. Those at the Fermi level are averaged over about 0.1 eV, so beside a steep edge they take in its tail.", "The rest of the states lies in shells that aren't named, such as most elements' outer s, or in no orbital, as between the atoms. Most metals' empty p shells aren't projected on, so their neighbours' counts and shares take in part of that weight.", "These states are calculated without spin–orbit coupling, which would split Bi 6p and Te 5p."], "structure": {"cell": {"a": 6.688}, "sites": [["Bi", "4a", 0.3688, 0.3688, 0.3688], ["Pd", "4a", 0.0038, 0.0038, 0.0038], ["Te", "4a", 0.626, 0.626, 0.626]], "relaxed_in": "r²SCAN+rVV10", "starting_structure": "a calculated one from the Materials Project"}, "values": {"filled_shells": {"Bi 6s": {"electrons_per_atom": 1.9, "centre_eV": -11.07, "lower_mark_eV": -12.7, "upper_mark_eV": -5.9}, "Bi 6p": {"electrons_per_atom": 2.9, "centre_eV": -3.26, "lower_mark_eV": -6.6, "upper_mark_eV": -0.9}, "Pd 4d": {"electrons_per_atom": 9.2, "centre_eV": -3.46, "lower_mark_eV": -4.9, "upper_mark_eV": -2.1}, "Te 5s": {"electrons_per_atom": 1.8, "centre_eV": -11.71, "lower_mark_eV": -12.9, "upper_mark_eV": -6.9}, "Te 5p": {"electrons_per_atom": 4.2, "centre_eV": -3.41, "lower_mark_eV": -5.6, "upper_mark_eV": -0.9}}, "states_at_the_fermi_level_per_eV_per_atom": 0.46, "mean_states_per_eV_per_atom_in_ranges_from_the_fermi_level": {"−1.5 to 0 eV": 0.46, "−0.3 to 0 eV": 0.48, "0 to 0.3 eV": 0.35, "0 to 1.5 eV": 0.39}, "shares_at_the_fermi_level_percent": {"Te 5p": 38, "Pd 4d": 26, "Bi 6p": 23, "Bi 6s": 5, "Te 5s": 2, "the rest": 5}, "states_at_the_fermi_level_per_eV_per_atom_of_its_element": {"Bi 6s": 0.067, "Bi 6p": 0.32, "Pd 4d": 0.36, "Te 5s": 0.033, "Te 5p": 0.53}}, "ground_state": {"method": "r²SCAN+rVV10", "program": "our DFT code", "energy_above_hull_meV_per_atom": 0, "magnetic_order": "none"}, "notes_on_the_results": {"notes": ["Within 1.5 eV of the Fermi level the density of states, per eV and atom and averaged over about 0.1 eV, is highest (0.76) at −1.35 eV. Within 1.5 eV of the Fermi level it is lowest (0.23) at +1.00 eV."]}, "run_times": {"this_property": ["Our DFT code, r²SCAN+rVV10 single point with density of states (12 atoms, 6×6×6 k-mesh, 10×10×10 k-mesh for the density of states): 32 s on 16 vCPUs (AMD EPYC)."]}}